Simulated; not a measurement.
{"formula": "Cm2Cu2I", "space_group": "P-6m2", "property": "Bader charges", "method": {"name": "r²SCAN+rVV10, with Bader's analysis of the density", "program": "our DFT code", "known_error": "In our tests on over 100 crystals, our DFT code's and VASP's mean charges of an element differed by 0.01 e in the median, and by about 0.3 e at most, in perchlorates, where our DFT code's match a calculation with all the electrons."}, "notes": ["Sites are numbered by element in the order of the structure's list, and are given only where an element's atoms differ by 0.05 e or more.", "A Bader charge is not an oxidation state: in a salt it's usually smaller, and in an alloy it also counts how the atoms share the space.", "Our own script averages the atoms' charges, and gives any maximum of the density on a bond between two like atoms of a non-metal or metalloid to those atoms.", "Electrons between the atoms, as in an electride, count as an atom's unless the density has a maximum there.", "The values leave out spin–orbit coupling.", "The remaining notes are on the crystal's structure and ground state.", "Nearly all the compounds of Cm from which the hull is built are copies of like elements' compounds, so a missing competing phase is likelier than usual."], "caution": "The crystal's structure or ground state is in some doubt; see the notes after the results.", "structure": {"cell": {"a": 4.143, "c": 8.374}, "sites": [["Cm", "2g", 0, 0, 0.2061], ["Cu", "1c", "1/3", "2/3", 0], ["Cu", "1e", "2/3", "1/3", 0], ["I", "1d", "1/3", "2/3", 0.5]], "relaxed_in": "r²SCAN+rVV10", "starting_structure": "a calculated one, made by putting other elements into a structure from the Materials Project or the Crystallography Open Database, with its cell estimated from like compounds, by learned potentials and a fit to DFT's volumes"}, "values": {"mean_charges_e": {"Cm": 1.28, "Cu": -0.88, "I": -0.81}, "charges_of_unlike_sites_e": {"Cu1": -0.82, "Cu2": -0.94}, "mean_basin_volumes_Å3": {"Cm": 23.7, "Cu": 18.1, "I": 40.8}}, "ground_state": {"method": "r²SCAN+rVV10", "program": "our DFT code", "energy_above_hull_meV_per_atom": 0, "magnetic_order": "antiferromagnetic"}, "notes_on_the_results": {"notes": ["The remaining notes are on the crystal's structure and ground state.", "A non-collinear magnetic order, of which none was calculated, is likely to be lower.", "r²SCAN+rVV10 can choose the wrong magnetic order in a metal."]}, "run_times": {"this_property": ["Our DFT code, r²SCAN+rVV10 single point with Bader charges (10 atoms, 360 k-points, spin-polarised): 89 s on 16 vCPUs (Intel Xeon)."]}}